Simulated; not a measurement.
{"formula": "Y2MgIn", "space_group": "P4/mmm", "property": "optical response and colour of a metal", "method": {"name": "r²SCAN", "program": "dft", "known_error": "In our tests on 21 metals, its reflectance near 633 nm missed the measured one by 4 percentage points in the median, but by 19 to 28 in copper, TiN and AuAl₂, and in an earlier test by 38 in VN."}, "notes": ["The spectrum is that of independent particles, without local fields or spin–orbit coupling. The free electrons' damping isn't calculated, but taken as 0.1 eV. The transitions between bands are smeared by 0.1 eV, and their lifetimes, which would smooth peaks and dips, are left out.", "A reflectance is a flat surface's at normal incidence, and the colour is that of its mirror reflection in daylight. They and ε are means over polarisations. The film is free-standing and has that mean ε, and the sunlight is AM1.5G. The sphere is far smaller than the wavelength, and a value for a range is a mean over photon energy. The dip is the lowest clear local minimum from 390 to 750 nm, and its place is only rough.", "The lowest plasmon is taken as the first energy at which ε₁ rises through zero with an ε₂ under 2, or under 5 if that zero is sharp. The strongest peak of energy loss can lie far higher. Over 8 eV ε₁ often grazes zero, so the plasmon can be many eV wide, and another zero could have counted. Its energy hasn't been tested against measurement."], "values": {"unscreened_plasma_energy_of_free_electrons_eV": 3.15, "least_unscreened_plasma_energy_over_polarisations_eV": 2.4, "polarisation_of_plasmon_and_onset": "across c", "lowest_plasmon_eV": 11.99, "interband_onset_eV": null, "reflectance_percent": {"450 nm": 51, "550 nm": 53, "633 nm": 55, "650 nm": 56}, "permittivity_at_633_nm": {"ε1": -1.8, "ε2": 19}, "dip_in_reflectance": {"wavelength_nm": 420, "reflectance_percent": 50}, "interband_ε2": {"0.5 eV": 9.5, "0.75 eV": 19, "1 eV": 29, "1.25 eV": 30, "1.5 eV": 30, "2 eV": 18, "3 eV": 13, "5 eV": 5.8}, "plasmonic_quality_−ε1/ε2_at_633_nm": 0.09, "colour_CIELAB": {"L*": 78, "a*": 0, "b*": 1, "C*": 1}, "sunlight_absorbed_by_an_opaque_piece_percent": 45, "daylight_through_a_10_nm_film_percent": 25, "width_of_hyperbolic_range_eV": 0.07, "absorption_of_a_small_sphere_in_water_um2_per_um3": {"400 to 700 nm": 17, "700 to 1350 nm": 4.3}, "mean_interband_ε2_from_800_to_2500_nm": 25}, "structure": {"cell": {"a": 3.808, "c": 7.411}, "sites": [["Y", "2g", 0, 0, 0.2503], ["Mg", "1c", 0.5, 0.5, 0], ["In", "1d", 0.5, 0.5, 0.5]], "relaxed_in": "r²SCAN", "starting_structure": "a calculated one from the Open Quantum Materials Database"}, "ground_state": {"method": "r²SCAN", "program": "dft", "energy_above_hull_meV_per_atom": 23, "magnetic_order": "none"}, "notes_on_the_results": {"notes": ["The free electrons' plasma energy is 3.15 eV (3.5 across c and 2.4 along c). The plasmon is given for light polarised across c, where the crystal conducts best. That polarisation's ε₁ first rises through zero at 0.62 eV, but with an ε₂ of 15 that is too damped to count as a plasmon. The lowest zero that is sharp, or has little loss, is the plasmon at 11.99 eV.", "Up to 8 eV, the mean ε₂ of the transitions between bands has local peaks of 30 at 1.3 eV and 6.3 at 5.2 eV. For light polarised across c, the ε₂ of the transitions between bands is already over 1 at 0.3 eV, the lowest energy that is looked at, so no onset is given. A clear window, in which it stays under 1 just above the plasmon, is looked for only where the plasmon lies under 5 eV.", "At 633 nm, by axis, ε is −3.2 + 17i across c and 1.2 + 23i along c.", "Between 0.5 and 5 eV, a small sphere of it in water absorbs with its most prominent peak at 4.36 eV, where its cross-section for each volume is 91 μm² per μm³ and ε is −2.7 + 4.7i for the polarisation that absorbs most. The sphere's plasmon needs ε₁ near −3.5 and a small ε₂.", "From 0.44 eV to 0.51 eV the crystal is hyperbolic: ε₁ is negative for one polarisation and positive for another, and in both larger in size than ε₂. The loss matters least at 0.48 eV, where ε is −24 + 17i across c and 23 + 16i along c. Its lower end is set by the positive ε₁, and just beyond it ε is 13 + 15i along c. Its upper end is set by the negative ε₁, and just beyond it ε is −15 + 16i across c.", "The remaining notes are on the crystal's structure and ground state.", "Another structure of this formula, one built by analogy with a form of Dy₂MgIn, in space group Fm-3m, lies 23 meV per atom below the crystal."]}, "run_times": {"this_property": ["r²SCAN single point with independent-particle optics (4 atoms, 512 k-points, 65 bands, k·p interpolation between the k-points): 45 s on 4 vCPUs (Intel Xeon)."]}}